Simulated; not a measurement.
{"formula": "ZrNbAl", "space_group": "I4/mmm", "property": "optical response and colour of a metal", "method": {"name": "r²SCAN", "program": "dft", "known_error": "In our tests on 21 metals, its reflectance near 633 nm missed the measured one by 4 percentage points in the median, but by 19 to 28 in copper, TiN and AuAl₂, and in an earlier test by 38 in VN."}, "notes": ["The spectrum is that of independent particles, without local fields or spin–orbit coupling. The free electrons' damping isn't calculated, but taken as 0.1 eV. The transitions between bands are smeared by 0.1 eV, and their lifetimes, which would smooth peaks and dips, are left out.", "A reflectance is a flat surface's at normal incidence, and the colour is that of its mirror reflection in daylight. They and ε are means over polarisations. The film is free-standing and has that mean ε, and the sunlight is AM1.5G. The sphere is far smaller than the wavelength, and a value for a range is a mean over photon energy. The dip is the lowest clear local minimum from 390 to 750 nm, and its place is only rough.", "The lowest plasmon is taken as the first energy at which ε₁ rises through zero with an ε₂ under 2, or under 5 if that zero is sharp. The strongest peak of energy loss can lie far higher. Over 8 eV ε₁ often grazes zero, so the plasmon can be many eV wide, and another zero could have counted. Its energy hasn't been tested against measurement."], "values": {"unscreened_plasma_energy_of_free_electrons_eV": 4.53, "least_unscreened_plasma_energy_over_polarisations_eV": 4.33, "polarisation_of_plasmon_and_onset": "none, as they are those of the mean ε", "lowest_plasmon_eV": 16.8, "interband_onset_eV": null, "reflectance_percent": {"450 nm": 53, "550 nm": 49, "633 nm": 52, "650 nm": 52}, "permittivity_at_633_nm": {"ε1": 0.46, "ε2": 18}, "dip_in_reflectance": {"wavelength_nm": 520, "reflectance_percent": 49}, "interband_ε2": {"0.5 eV": 48, "0.75 eV": 37, "1 eV": 33, "1.25 eV": 27, "1.5 eV": 23, "2 eV": 17, "3 eV": 17, "5 eV": 8.6}, "colour_CIELAB": {"L*": 76, "a*": 3, "b*": -3, "C*": 4}, "sunlight_absorbed_by_an_opaque_piece_percent": 42, "daylight_through_a_10_nm_film_percent": 25, "width_of_hyperbolic_range_eV": 0.0, "absorption_of_a_small_sphere_in_water_um2_per_um3": {"400 to 700 nm": 14, "700 to 1350 nm": 5.7}, "mean_interband_ε2_from_800_to_2500_nm": 34}, "structure": {"cell": {"a": 3.886, "c": 15.45}, "sites": [["Zr", "4e", 0, 0, 0.179], ["Nb", "4c", 0, 0.5, 0], ["Al", "4e", 0, 0, 0.3676]], "relaxed_in": "r²SCAN", "starting_structure": "a calculated one from the Alexandria database"}, "ground_state": {"method": "r²SCAN", "program": "dft", "energy_above_hull_meV_per_atom": 49, "magnetic_order": "none"}, "notes_on_the_results": {"notes": ["The free electrons' plasma energy is 4.53 eV (4.6 across c and 4.3 along c). The mean ε₁ first rises through zero at 1.89 eV, but with an ε₂ of 18 that is too damped to count as a plasmon. The lowest zero that is sharp, or has little loss, is the plasmon at 16.80 eV.", "Up to 8 eV, the mean ε₂ of the transitions between bands has a local peak of 9.2 at 5.7 eV. It is already over 1 at 0.3 eV, the lowest energy that is looked at, so no onset is given. A clear window, in which it stays under 1 just above the plasmon, is looked for only where the plasmon lies under 5 eV.", "At 633 nm, by axis, ε is −0.49 + 18i across c and 2.4 + 18i along c. Depending on the polarisation, it reflects 53% across c and 49% along c, a contrast of 3 points by the unrounded values.", "Between 0.5 and 5 eV, a small sphere of it in water absorbs with its most prominent peak at 4.34 eV, where its cross-section for each volume is 57 μm² per μm³ and ε is −2.0 + 4.4i. The sphere's plasmon needs ε₁ near −3.5 and a small ε₂.", "From 6.53 eV to 8 eV, the highest that is looked at, ε₁ is negative for one polarisation and positive for another, and that is the widest of several such stretches. But to count as hyperbolic it has to be larger in size than ε₂ in both, and no such range is 0.05 eV wide. Within that stretch it comes nearest at 7.36 eV, where ε is −1.3 + 5.0i across c and 1.4 + 5.6i along c."]}, "run_times": {"this_property": ["r²SCAN single point with independent-particle optics (6 atoms, 512 k-points, 85 bands, k·p interpolation between the k-points): 40 s on 4 vCPUs (AMD EPYC)."]}}